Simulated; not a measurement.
{"formula": "Ti4MnPt5", "space_group": "Pmmm", "property": "Bader charges", "method": {"name": "r²SCAN, with Bader's analysis of the density", "program": "our DFT code", "known_error": "In our tests on over 100 crystals, our DFT code's and VASP's mean charges of an element differed by 0.01 e in the median, and by about 0.3 e at most, in perchlorates, where our DFT code's match a calculation with all the electrons."}, "notes": ["Sites are numbered by element in the order of the structure's list, and are given only where an element's atoms differ by 0.05 e or more.", "A Bader charge is not an oxidation state: in a salt it's usually smaller, and in an alloy it also counts how the atoms share the space.", "Our own script averages the atoms' charges, and gives any maximum of the density on a bond between two like atoms of a non-metal or metalloid to those atoms.", "Electrons between the atoms, as in an electride, count as an atom's unless the density has a maximum there.", "The values leave out spin–orbit coupling.", "The remaining notes are on the crystal's structure and ground state.", "r²SCAN can give a metal moments that are too large, or that the real one lacks, and can choose the wrong order."], "caution": "The crystal's structure or ground state is in some doubt; see the notes after the results.", "values": {"mean_charges_e": {"Ti": 1.43, "Mn": 0.83, "Pt": -1.31}, "charges_of_unlike_sites_e": {"Pt1": -1.41, "Pt2": -1.17, "Pt3": -1.4}, "mean_basin_volumes_Å3": {"Ti": 9.7, "Mn": 10.8, "Pt": 20.6}}, "structure": {"cell": {"a": 2.828, "b": 3.83, "c": 14.079}, "sites": [["Ti", "2q", 0, 0, 0.1974], ["Ti", "2q", 0, 0, 0.3992], ["Mn", "1a", 0, 0, 0], ["Pt", "1h", 0.5, 0.5, 0.5], ["Pt", "2t", 0.5, 0.5, 0.0994], ["Pt", "2t", 0.5, 0.5, 0.2997]], "relaxed_in": "r²SCAN", "starting_structure": "a calculated one from the Alexandria database"}, "ground_state": {"method": "r²SCAN", "program": "our DFT code", "energy_above_hull_meV_per_atom": 21, "magnetic_order": "ferrimagnetic", "kind_of_order_is_decided_in_this_method": false}, "repeats": [{"of": "Bader's analysis", "report": ["The program critic2 divided VASP's r²SCAN density of our DFT code's structure among the atoms by Bader's method.", "Bader charges, in e, as each element's mean: Ti +1.40, Mn +0.82 and Pt −1.29.", "Where an element's atoms differ, their charges by site are: Pt1 −1.38, Pt2 −1.15 and Pt3 −1.37."]}], "notes_on_the_results": {"notes": ["The remaining notes are on the crystal's structure and ground state.", "The crystal's relaxation began in space group P4/mmm with 10 atoms in the primitive cell, and didn't keep that symmetry.", "The magnetic order is undecided, since an order that lay near or below parallel spins in rougher runs has no final run on this structure."]}, "run_times": {"this_property": ["Our DFT code, r²SCAN single point with Bader charges (20 atoms, 288 k-points, spin-polarised): 90 s on 16 vCPUs (AMD EPYC)."]}}